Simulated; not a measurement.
{"formula": "Cs2NaPuCl6", "space_group": "I4/m", "property": "refractive index and optical absorption", "method": {"name": "r²SCAN+rVV10 by independent particles, moved to HSE06's gap, without excitons, local fields, phonons or spin–orbit coupling", "program": "dft", "known_error": "We have no test on magnets, and in our tests on 54 other crystals with direct gaps over 1.2 eV, it missed the refractive index measured below the gap by 3% on average."}, "notes": ["Spin–orbit coupling, which is left out, splits a partly filled f shell, and may change the gap and this spectrum markedly.", "The onsets share the error of HSE06's gap. We have no test on such magnets, and in our tests on four magnetic dioxides of actinides HSE06 missed the measured gap by 0.3 eV on average.", "Coordinates of k are in the reciprocal axes of the conventional cell.", "The remaining notes are on the crystal's structure and ground state.", "A partly filled 5f shell has several states in r²SCAN, and a calculation can end in one that is up to 0.1 eV per atom above the lowest, with another gap and another ranking of the magnetic orders.", "r²SCAN puts the filled 5f levels of plutonium too high and the empty ones too low, so the real gap may be much wider than r²SCAN's, as it was by 1.5 to 2 eV in our tests of three dioxides.", "r²SCAN+rVV10 can choose the wrong magnetic order, or give one to a crystal that really has none."], "caution": "Some of these results are doubtful; see the notes after them.", "structure": {"cell": {"a": 7.589, "c": 10.862}, "sites": [["Cs", "4d", 0, 0.5, 0.25], ["Na", "2a", 0, 0, 0], ["Pu", "2b", 0, 0, 0.5], ["Cl", "4e", 0, 0, 0.25], ["Cl", "8h", 0.2254, 0.2758, 0]], "relaxed_in": "r²SCAN+rVV10", "starting_structure": "a calculated one from the Open Quantum Materials Database"}, "values": {"refractive_index_at_long_wavelengths": 1.63, "electronic_permittivity": 2.64, "refractive_index_at_589_nm": 1.64, "birefringence_at_long_wavelengths": 0.003, "birefringence_at_589_nm": 0.004, "abbe_number": 56, "onset_of_direct_absorption_at_1_per_μm_eV": 4.03, "onset_above_band_gap_eV": 0.31, "onset_of_direct_absorption_at_10_per_μm_eV": 6.27, "direct_absorption_at_589_nm_per_μm": 0, "efficiency_of_an_ideal_solar_cell_0.5_μm_thick_by_direct_absorption_percent": 0.0}, "ground_state": {"method": "r²SCAN+rVV10", "program": "dft", "energy_above_hull_meV_per_atom": 0, "magnetic_order": "ferromagnetic", "kind_of_order_is_decided_in_this_method": false}, "notes_on_the_results": {"notes": ["Every transition is moved up by 2.61 eV, which makes the least direct gap 3.76 eV, as in HSE06. The band gap in HSE06 is 3.72 eV, and without phonons nothing is absorbed between the two.", "The transition across r²SCAN+rVV10's least direct gap, at the zone-boundary point k = (0.5, 0.5, 0), is forbidden or nearly so: its Kane energy 2|p|²/m is under 0.01 eV. No transition at that point up to 3.0 eV higher has a mean Kane energy of 1 eV.", "Some polarisation reaches 1 per μm at 4.02 eV, but from 4.10 to 4.31 eV none does, and only at 4.37 eV do they all. By axis, it is first reached at 4.02 eV across c and 4.32 eV along c. In between, the strongest absorption falls back to 0.00 per μm, at 4.22 eV.", "Up to 11 eV, the mean ε₂, smoothed by 0.1 eV, has peaks of 1.0 at 6.5 eV, 0.61 at 8.3 eV, 2.8 at 9.3 eV and 3.3 at 10.0 eV.", "The shift exceeds the gap that it corrects, so the strength of the absorption near the edge is uncertain. Where that absorption is strong, the index is uncertain too, even at long wavelengths. In a magnet one shift for all transitions is crude, and those within an ion's own shell, which colour many such crystals, are missing. With Pu, spin–orbit coupling could lower the edge by anything from almost nothing to about 1.2 eV, and no value from this spectrum is corrected for that. If p, d or f levels of Pu form a band edge, spin–orbit coupling mixes them, which can brighten a weak or forbidden transition, though not one that parity forbids, and can shrink the spread between polarisations. r²SCAN+rVV10 misplaces the f levels of Pu, so the transitions from or to them are unreliable.", "A weaker band lies below the main absorption, and the onset at 1 per μm may be either's.", "The remaining notes are on the crystal's structure and ground state.", "The ground state's moments on plutonium are the spins alone, without the orbital moments that spin–orbit coupling brings. The real moments on plutonium, and their order, may be quite different, or they may vanish.", "The magnetic order is undecided, since the lowest states are too close to rank with confidence.", "The magnetic order is in doubt, since the runs that ranked the orders may have filled the orbitals differently.", "An earlier run with moments ended about 45 meV per atom below the ground state that is given, in a state of the electrons that the final runs didn't find again. So the crystal's energy is probably too high by about that, and the differences between its magnetic orders are in doubt."]}, "run_times": {"this_property": ["HSE06 single point with band energies, 2 runs (10 atoms, 3×3×3 k-mesh, bands at 6 k-points, spin-polarised): 2.5 to 3.9 min each on 16 vCPUs (Intel Xeon).", "PBEsol+U single point, 2 runs (10 atoms, 2×2×2 k-mesh, spin-polarised): 9 s each on 4 vCPUs (Intel Xeon).", "PBEsol+U search for the lowest filling of the orbitals (10 atoms, 2×2×2 k-mesh, spin-polarised, light settings): 30 s on 4 vCPUs (Intel Xeon).", "r²SCAN+rVV10 single point with independent-particle optics, 2 runs (10 atoms, 5×5×5 k-mesh, spin-polarised): 33 s (1 k-point for the optics, 29 empty bands) and 3.0 min (67 empty bands, k·p interpolation between the k-points) on 16 vCPUs (Intel Xeon).", "Together these used 2.7 vCPU-hours."]}}